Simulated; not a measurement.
{"formula": "Ac2GeI2", "space_group": "P-3m1", "property": "electric field gradients and quadrupole couplings", "method": {"name": "r²SCAN+rVV10", "program": "dft", "known_error": "In our tests on 74 crystals, 83 quadrupole couplings of various elements lay typically 10% from the measured ones, and within 25% four times in five, though small ones can be far off."}, "notes": ["The gradients are for atoms at rest. Vzz is the tensor's principal value of largest size. A coupling is the size of eQVzz/h, for the isotope's tabulated quadrupole moment Q (Stone, IAEA, INDC(NDS)-0833, 2021).", "Spin–orbit coupling is left out, which can move the gradients at and beside I. In our tests it moved some heavy elements' by next to nothing, and Bi's in Bi₂Se₃ by over half.", "We haven't compared a gradient at Ac with measurement, so the known error doesn't cover it."], "caution": "The crystal's structure or ground state is in some doubt; see the notes after the results.", "values": {"sites": {"Ac": {"Vzz_1e21_V_per_m2": 2.72, "asymmetry": 0.0}, "Ge": {"Vzz_1e21_V_per_m2": 0.56, "asymmetry": 0.0, "isotope": "73Ge", "quadrupole_coupling_size_MHz": 2.63, "highest_NQR_line_MHz": 0.439}, "I": {"Vzz_1e21_V_per_m2": -0.39, "asymmetry": 0.0, "Vzz_axis": "along c", "isotope": "127I", "quadrupole_coupling_size_MHz": 6.56, "highest_NQR_line_MHz": 1.97}}}, "structure": {"cell": {"a": 4.654, "c": 11.023}, "sites": [["Ac", "2d", "1/3", "2/3", 0.1568], ["Ge", "1a", 0, 0, 0], ["I", "2d", "1/3", "2/3", 0.6514]], "relaxed_in": "r²SCAN+rVV10", "starting_structure": "a guess, made by putting other elements into another crystal's structure, and relaxing or resizing it with learned potentials"}, "ground_state": {"method": "r²SCAN+rVV10", "program": "dft", "energy_above_hull_meV_per_atom": 0, "magnetic_order": "none"}, "notes_on_the_results": {"notes": ["By Löwdin's projections, I's p orbital along the axis of Vzz holds 1.74 electrons, and the two across it 1.74 each on average. These counts move charge from anions to cations, so they compare only between sites with like neighbours, and to about 0.03 electron. In our tests an imbalance of under 0.2 electron followed the gradient poorly.", "The remaining notes are on the crystal's structure and ground state.", "At its size, the gap in r²SCAN+rVV10 is typically 20 to 40% too narrow, by our tests, and can be under half the real one."]}, "run_times": {"this_property": ["r²SCAN+rVV10 single point with electric field gradients (5 atoms, 243 k-points): 27 s on 4 vCPUs (Intel Xeon).", "r²SCAN+rVV10 single point (5 atoms, 243 k-points): 37 s on 4 vCPUs (Intel Xeon).", "Together these used 4.3 vCPU-minutes."]}}